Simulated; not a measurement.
{"what": "Modifying a surface, as before an etch: added HF, on a rearranged form of amorphous Si₃N₄ with F and NH", "coverage": "1 HF molecule in the cell, which is 0.9 per nm²", "series": "The coverage changes, through 1, 2, 4, 6 and 8 in the cell.", "method": "Plane-wave PAW DFT in our DFT code, with a smooth cutoff centred on 570 eV, a Γ-centred 2×2 mesh, a dipole correction, and Gaussian smearing of 0.02 eV, extrapolated to zero. Slabs and gases were relaxed in r²SCAN+rVV10. RPBE, rev-vdW-DF2 and HSE06 are single points on the r²SCAN+rVV10 structures and lattice, and of those only rev-vdW-DF2 has dispersion. The cell keeps the untreated lattice, so a modified layer can be strained. Energies have no zero-point, thermal or spin–orbit terms, and none is a barrier. Each slab's energy had a search for lower electronic states, spin-polarised ones included (a lighter one in HSE06). Each gas is the lowest of a few shapes, in each functional's own lowest spin, which needn't be the measured ground state.", "starting_surface": "F₅H₁₈N₄₁Si₃₁, over 116.4 Å². The slab was cut from a glass that learned NEP potentials quenched from the melt, and that r²SCAN+rVV10 relaxed to zero stress. Its lower part is held, and the cut bonds there are capped with H. The learned PET-MAD-S 1.6 annealed both the glass and the slab's top, and r²SCAN+rVV10 then chose among several forms. This is one patch of 1.2 nm² of one glass, whose sites differ from each other and from other patches'. Its top has tetrahedra that share an edge, which may be unusually reactive. All that, and any count in its name, describes the surface as it was first made. A further search with nothing added, on learned potentials and then in DFT, found a rearranged form, which is the start here. Its energy against the first, in eV a cell, is -1.71 in r²SCAN+rVV10, -2.03 in RPBE and -1.61 in rev-vdW-DF2. Back bonds broken: 8 Si–N. New ones: 8 Si–N. Pairs of tetrahedra that share an edge, which may be unusually reactive: 7, against 5 at first. Some H has gone into the slab, down to 1.8 Å under the first form's top cation. Atoms other than H, N, O, S and halogens that lie over 1.2 Å from the first places that they best match: 5 Si (up to 2.2 Å; 1 lifted, by up to 1.9). A real surface needn't have this form.", "search": "Basin hopping with short anneals, on the learned potentials PET-MAD-XS and PET-MAD-S (1.6), which have no spin, tried 4,101 structures, with the added atoms on the surface, in its bonds and beneath it. The lowest from a search that began on the surface as it was first made was a start and a candidate too. The lowest structures at a neighbouring coverage (after a further search) were also tried here, first on a learned potential. The surface's own atoms could move, but none was added or lost. A structure didn't count if a molecule had come off (but for a hydride that hydrogen bonds hold), if two like added atoms had bonded, if one lay among the held atoms, or if it stood over 6 Å above the starting top. DFT calculated 7 of them and relaxed 1, with PET-MAD-S choosing the optimiser's steps. The lowest in this cell needn't be the real surface's form, nor one that it can reach.", "known_errors": "This surface's values haven't been checked against measurements. On elemental metals, r²SCAN+rVV10 overbound 14 measured adatoms by a mean 12% of their bonds (0.41 eV), and RPBE erred by 5%. Against nine measured enthalpies of reactions among main-group gases, the bare electronic energies were off by a mean 2% (0.16 eV) in r²SCAN+rVV10, 8% in RPBE, 5% in rev-vdW-DF2 and 2% in HSE06. Against four of tungsten's fluorides, which also lack spin–orbit coupling, r²SCAN+rVV10 overbound by a mean 7% (0.9 eV). Removal energies haven't been checked against measurements, and aren't etch rates. They can jump by several eV between coverages, with how well the hole heals. Of about 1,600 whose remaining atoms another calculation also reached, a fifth were over 10% lower with the rest in its lowest known form. RPBE's removal energies can be far below the others'. In one test each on Si, TiN and HfO₂, relaxing the slabs in RPBE at its own volume raised them by 1, 5 and 19% (up to 0.65 eV), which closed under a fifth of that difference. A second search, twice as hard and from another seed, ended over 0.05 eV a cell above or below the first in 3 of 78 plain overlayers, and in 33 of 76 rebuilt layers. Those 33 differed by a median 3% of the mean reaction energy (0.04 eV), and four by over 10%. On the same structures and one k-point, VASP differed from our DFT code by a mean 0.7% in both 173 reaction energies (0.01 eV) and 100 removal energies (0.03 eV). Lower structures can still have been missed. A rebuilt layer's shift of levels depends on the structure that its search ended in, which all the methods share. In 76 such layers a second search moved it by a mean 22% (0.24 eV) in r²SCAN+rVV10, and by up to 2 eV, with a change of sign. It moved 78 plain overlayers' shifts by a mean 4%, and seven of those by 0.05 to 0.5 eV.", "lowest_structure_in_r²SCAN+rVV10": "Back bonds broken in the cell: 1. Added atoms that lie beneath a neighbour, other than H on N, O or a halogen: 0. Atoms other than H, N, O, S and halogens that lie over 1.2 Å from the starting places that they best match: 1 Si (up to 1.2 Å). Still whole: 0 of the 1 HF.", "reaction_energies_eV (negative is downhill)": [{"reaction": "HF(g) → HF(surface, split or whole)", "mean_from_the_starting_surface": {"r²SCAN+rVV10": -3.3, "RPBE": -2.63, "rev-vdW-DF2": -2.97, "HSE06": -3.06}, "methods_on_its_sign": "they agree"}], "taking_off_an_atom": {"about": "The energy to take one atom of the surface into the gas, alone or with ligands from within 5 Å. PET-MAD-S ranked up to 12 unlike atoms that have enough within that reach, mostly with only their own and the nearest others, and DFT relaxed what the easiest of those left behind. That had no further search, so each value is an upper bound on its reaction's energy in this cell. A lone atom was taken from a modified site. Bonds and moves are net changes, since a like atom can drop into the hole. Only these products were tried.", "from_this_surface": [{"leaves_as": "SiF₄(g)", "its_unpaired_electrons_in_r²SCAN+rVV10": 0, "energy_eV": {"r²SCAN+rVV10": 7.19, "RPBE": 5.39, "rev-vdW-DF2": 6.56, "HSE06": 6.62}, "methods_on_the_sign": "they agree", "bonds_cut": {"Si–N": 3, "Si–F": 3}, "net_bonds_gained_by_the_rest": {"Si–N": 2}, "its_ligands": "It had 1 of its 4 ligands, and took 3 from other atoms.", "atoms_tried": 5, "largest_move_of_the_rest_Å": 1.86}, {"leaves_as": "NH₃(g)", "its_unpaired_electrons_in_r²SCAN+rVV10": 0, "energy_eV": {"r²SCAN+rVV10": 4.2, "RPBE": 2.87, "rev-vdW-DF2": 3.78, "HSE06": 3.92}, "methods_on_the_sign": "they agree", "bonds_cut": {"Si–N": 2, "N–H": 2}, "net_bonds_gained_by_the_rest": {"Si–N": 2}, "its_ligands": "It had 1 of its 3 ligands, and took 2 from other atoms.", "atoms_tried": 10, "largest_move_of_the_rest_Å": 0.86}]}, "the_modified_layer": {"about": "All in r²SCAN+rVV10, as means over each group. For the surface's own atoms, two numbers are the values before and after the modification. Bonds are judged by distance. A back bond joins two of the starting surface's atoms, other than H and terminal groups, and counts as broken once it's 25% longer or another atom has gone into it. ICOHP (more negative for a stronger covalent bond, and not a bond energy) and the bond order ICOBI come from our DFT code's own, still provisional projection, and compare only between bonds of the same elements. Bader's charges are left out where their basins are in doubt. Löwdin's depend on the projection, and show only trends.", "added_atoms": [{"atoms": "1 F, bonded to 1 Si", "height_over_those_Å": 0.78, "Bader_charge_e": -0.88, "Löwdin_charge_e": -0.48, "F–Si": {"length_Å": 1.587, "ICOHP_eV": -8.86, "ICOBI": 0.65}}, {"atoms": "1 H, bonded to 1 N", "height_over_those_Å": 0.85, "Bader_charge_e": 0.45, "Löwdin_charge_e": 0.34, "H–N": {"length_Å": 1.018, "ICOHP_eV": -8.82, "ICOBI": 0.82}}], "lowest_and_highest_added_atom_over_the_starting_top_Å": [-1.34, -0.47], "mean_distance_to_the_nearest_like_added_atom_Å": {"F": 10.73, "H": 10.73}, "the_surface's_atoms": [{"atoms": "1 N, bonded to 1 H of the added atoms", "rise_Å": 0.04, "Bader_charge_e": [-2.31, -2.01], "change_of_Löwdin_charge_e": 0.02, "back_bonds_an_atom": {"before": 3.0, "kept": 2.0, "broken": 1.0}, "kept_back_bonds": {"to": "Si", "length_Å": [1.827, 1.751], "ICOHP_eV": [-7.57, -8.17], "ICOBI": [0.797, 0.796]}}, {"atoms": "1 Si, bonded to 1 F of the added atoms", "rise_Å": 0.44, "Bader_charge_e": [3.23, 3.31], "change_of_Löwdin_charge_e": 0.18, "back_bonds_an_atom": {"before": 3.0, "kept": 2.0, "broken": 1.0}, "kept_back_bonds": {"to": "N", "length_Å": [1.72, 1.7], "ICOHP_eV": [-8.49, -8.61], "ICOBI": [0.817, 0.816]}}], "broken_back_bonds_in_the_cell": 1}, "levels_eV": {"about": "The edges are the highest filled and lowest empty levels on the mesh, from the vacuum over the top face. The whole slab's are often states of its untreated back, so the upper half's take only levels with a third or more of their weight above about the starting slab's middle, and can jump by 1 eV or more as a level crosses that share. They are a thin slab's, which may be surface states, and aren't the bulk's ionisation energy or electron affinity.", "edges": {"r²SCAN+rVV10": {"before": {"whole_slab": [-6.5, -2.21], "upper_half": [-6.5, -2.21]}, "after": {"whole_slab": [-6.38, -1.92], "upper_half": [-6.38, -1.92]}}, "HSE06": {"before": {"whole_slab": [-7.16, -2.02], "upper_half": [-7.16, -2.02]}, "after": {"whole_slab": [-7.04, -1.8], "upper_half": [-7.04, -1.69]}}}, "rise_of_the_vacuum_level_over_the_held_atoms'_potential": {"r²SCAN+rVV10": -0.16, "RPBE": -0.15, "rev-vdW-DF2": -0.15, "HSE06": -0.16}}, "other_structures": {"others_that_r²SCAN+rVV10_relaxed_to_within_0.01_to_0.2_eV_a_cell": 0}, "structure": {"about": "Relaxed in r²SCAN+rVV10, in Cartesian Å, and without its 51 deepest atoms.", "cell": [[10.728, 0.0, 0.0], [0.593, 10.854, 0.0], [0.0, 0.0, 28.0]], "added": ["F 9.90 10.62 10.65", "H 5.73 8.58 9.77"], "others": ["F 3.10 1.94 11.10", "F 7.68 9.54 11.00", "H 10.50 1.89 10.92", "F 5.00 0.09 10.75", "N 0.52 2.12 10.30", "Si 2.05 1.42 10.03", "F 7.04 7.15 9.88", "Si 8.63 10.07 9.87", "F 8.45 3.01 9.71", "N 3.16 10.65 9.67", "Si 4.87 10.63 9.39", "H 10.97 4.83 9.35", "H 8.67 5.23 9.18", "N 7.46 0.53 8.97", "N 5.43 9.05 8.92", "N 9.01 8.74 8.88", "Si 0.44 2.73 8.66", "Si 7.98 7.39 8.61", "Si 8.36 1.94 8.52", "N 2.10 2.21 8.49", "N 8.80 5.93 8.47", "H 5.05 3.84 8.46", "N 10.90 4.43 8.41", "Si 2.45 9.84 8.32", "N 4.69 1.01 8.22", "N 0.78 10.10 8.19", "N 2.99 8.18 8.13", "H 1.87 5.05 7.94", "N 9.92 1.81 7.86", "Si 10.33 8.92 7.75", "Si 4.69 7.99 7.73", "N 4.40 3.70 7.69", "Si 6.32 0.86 7.65", "N 11.05 7.36 7.60", "Si 3.56 2.23 7.60", "Si 10.19 5.81 7.49", "N 7.24 2.30 7.30", "N 5.06 6.31 7.28", "N 2.35 5.59 7.22", "N 7.21 7.60 7.11", "Si 1.96 7.23 7.10", "Si 10.34 0.39 6.93", "Si 3.93 5.10 6.86", "N 3.00 10.46 6.83"]}, "second_code": {"method": "r²SCAN+rVV10 single points on the same structures, in our DFT code and in VASP (600 eV), in eV. Both use one k-point, so they compare the codes and aren't converged values.", "HF(g) → HF(surface, split or whole)": {"our DFT code": -3.29, "VASP": -3.29}, "taking off SiF₄(g)": {"our DFT code": 7.2, "VASP": 7.26}}, "run_times": ["r²SCAN+rVV10 relaxation of the starting surface in our DFT code, with other functionals' single points, 2 runs (95 atoms): 341 to 442 s each on 16 vCPUs (AMD EPYC, Intel Xeon 6975P-C).", "r²SCAN+rVV10 relaxations of a gas in our DFT code, with other functionals' single points, 3 runs (2 to 5 atoms): 56 to 1,851 s each on 8 vCPUs (AMD EPYC).", "relaxations with the treatment undone, on the learned potential PET-MAD-S (1.6): 58 s on 16 vCPUs (AMD EPYC 9755).", "HSE06 single points in our DFT code, from r²SCAN+rVV10's states, 2 runs (95 to 97 atoms): 28 to 58 s each on one H100.", "basin hopping on the learned potentials PET-MAD-XS and PET-MAD-S (1.6), 4 runs (97 atoms): 970 to 1,512 s each on 16 vCPUs (AMD EPYC, Intel Xeon).", "r²SCAN+rVV10 relaxations of a coverage's candidates in our DFT code, with other functionals' single points (97 atoms): 628 s on 16 vCPUs (Intel Xeon 6975P-C).", "relaxations with a learned potential, and not DFT, 2 runs (97 atoms): 1 s each on one shared H100.", "r²SCAN+rVV10 relaxations of the surfaces that products leave behind, in our DFT code, with other functionals' single points (93 atoms): 674 s on 16 vCPUs (Intel Xeon 6975P-C).", "single point with r²SCAN+rVV10 in our DFT code, 3 runs (92 to 97 atoms): 47 to 125 s each on 16 vCPUs (AMD EPYC 9755, Intel Xeon)."]}